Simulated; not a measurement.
{"material": "amorphous Al₆₀La₄₀ oxynitride with 44% N", "family": "silicate glasses and oxynitrides", "design": {"base": "Al", "second": "La", "second_percent": 40, "third": null, "third_percent": 0, "fourth": null, "fourth_percent": 0, "nitrogen": 44}, "nominal_atomic_percent": {"Al": 26.91, "La": 17.94, "N": 24.26, "O": 30.88}, "method": "The learned potential PET-MAD-S 1.6 cooled 6 melts of about 97 atoms (starting temperature 3300 to 4000 K) at 73 to 87 K/ps, with its pressure corrected to DFT's, to 45% of their starting temperature, and then to 300 K in a few ps. r²SCAN+rVV10 then relaxed each glass's atoms and volume at 0 K. Springs kept the hot anions from pairing. So fast a quench leaves more disorder than a real glass has, and the composition may really crystallise or unmix. VASP then calculated the cells in r²SCAN+rVV10 at one k-point, without spin. A cell counts as relaxed if no force is over 0.15 eV/Å. A learned potential proposes how the ions follow a strain or a field, and directions in which it slides are pinned. That can leave one cell's modulus a fifth too high. The moduli are Voigt's averages, an upper bound. Neighbours are counted within 1.32 times the cation's usual distance to its three nearest anions, and their means are over the cations. The mean bond length averages each kind of bond's median. The formation energy is from the elements' crystals and molecules, whose runs had their own cutoff and k-meshes, with no correction. The electrons' responses are plain r²SCAN's. The spectrum is of independent electrons on a finer mesh, with the empty bands raised by HSE06's shift. Tauc's line is fitted where α is 30,000 to 200,000 per cm, and no gap is given where it ends well below the cells' lowest transitions. The index is at 633 nm, from ε∞ in a finite field, with that spectrum's dispersion.", "check_against_measurements": {"summary": "Against measurements on dense films and bulk glasses of oxides and oxynitrides, this method's mean error, and its root-mean-square error in a change, were: density 1% low and 5% (45 cases); Young's modulus 18% low and 21% (29 cases); index 1% high and 3% (34 cases); dielectric constant κ 3% low and 37% (76 cases); Tauc gap 13% low and 23% (31 cases, and 1 with no value). Over amorphous materials of all sorts, they were 1% high and 2% for 50 bond lengths, and 1% high and 13% for 53 coordination numbers. No formation energy or thermal conductivity was compared.", "properties": {"density": {"bar": "met", "least_change_taken_as_resolved": "12%"}, "Young's modulus": {"bar": "missed, with an error in a change of 21% (23% among films), against a bar of 11% and 64% for predicting no change", "least_change_taken_as_resolved": "26%"}, "refractive index": {"bar": "missed, with an error in a change of 4.1% among films, against a bar of 3.5% and 19% for predicting no change", "least_change_taken_as_resolved": "7%"}, "dielectric constant κ": {"bar": "missed, with an error in a change of 37% (45% among films), against a bar of 15% and 90% for predicting no change", "least_change_taken_as_resolved": "45%"}, "Tauc gap": {"bar": "missed, with an error in a change of 23%, against a bar of 9% and 39% for predicting no change", "least_change_taken_as_resolved": "26%"}, "mean bond length": {"bar": "missed, with an error in a change of 2.7% among films, against a bar of 2% and 22% for predicting no change", "least_change_taken_as_resolved": "4%"}, "mean coordination number": {"bar": "missed, with an error in a change of 13% (15% among films), against a bar of 10% and 69% for predicting no change", "least_change_taken_as_resolved": "17%"}}}, "known_limit": "In the comparison with measurements, five of nine films with much La or Zr had a calculated κ of 1.6 to 1.8 times the measured one, though two of LaLuO₃ had a third too little. So a rise in κ that comes from adding either may not be real.", "density_g_per_cm3": {"mean": 4.723, "standard_error": 0.028, "cells": 6}, "youngs_modulus_gpa": {"mean": 110.257, "standard_error": 3.327, "cells": 6}, "refractive_index": {"mean": 2.104, "standard_error": 0.004, "cells": 4}, "static_dielectric_constant": {"mean": 18.068, "standard_error": 0.518, "cells": 4}, "tauc_gap_ev": {"mean": 3.833, "standard_error": 0.047, "cells": 4}, "mean_coordination": {"mean": 4.981, "standard_error": 0.029, "cells": 6}, "mean_bond_length_angstrom": {"mean": 2.198, "standard_error": 0.006, "cells": 6}, "formation_energy_ev_per_atom": {"mean": -2.5, "standard_error": 0.007, "cells": 6}, "reuss_lower_bound_on_youngs_modulus_gpa": 102.988, "neighbours": {"Al": {"N": {"number": 2.299, "median_distance_angstrom": 1.868}, "O": {"number": 1.701, "median_distance_angstrom": 1.8}}, "La": {"N": {"number": 2.352, "median_distance_angstrom": 2.584}, "O": {"number": 4.095, "median_distance_angstrom": 2.502}}, "N": {"Al": {"number": 2.542, "median_distance_angstrom": 1.868}, "La": {"number": 1.739, "median_distance_angstrom": 2.584}}, "O": {"Al": {"number": 1.483, "median_distance_angstrom": 1.8}, "La": {"number": 2.389, "median_distance_angstrom": 2.502}}}, "spectrum": {"note": "Near and below the gap it includes the defect states that so fast a quench leaves.", "photon_energy_ev": [2.8, 3.3, 3.8, 4.3, 4.8, 5.3, 5.8, 6.3, 6.8], "epsilon_2": [0.0, 0.001, 0.074, 0.297, 0.963, 1.996, 2.97, 3.471, 3.941]}, "notes_on_the_results": {"remarks": ["HSE06's highest filled and lowest empty levels at Γ, which may be a defect's, lie 3.58, 3.71, 3.42, 3.11 eV apart in the cells. It puts the six levels on each side of the gap 0.91 eV further apart, on average, than r²SCAN does.", "Tauc's line is fitted to the cells' mean r²SCAN spectrum of independent electrons, raised by that much, where α is 30,000 to 200,000 cm⁻¹. α first reaches 10,000 cm⁻¹ at 4.00 eV and 100,000 cm⁻¹ at 4.85 eV.", "The cells' own indices are 2.103, 2.100, 2.115, 2.098, and those cells' mean density is 4.732 g/cm³."]}, "run_times": ["melt and quench on the learned potential PET-MAD-S 1.6 (with VASP's single points, to correct its pressure), 6 runs (96 to 98 atoms): 2,959 to 7,155 s each on 4 vCPUs (AMD EPYC, Intel Xeon).", "r²SCAN+rVV10 relaxation in VASP, 6 runs (96 to 98 atoms): 508 to 1,151 s each on 16 vCPUs (AMD EPYC, Intel Xeon).", "r²SCAN response to a field in VASP, 4 runs (96 to 98 atoms): 2,121 to 3,427 s each on 16 vCPUs (AMD EPYC).", "r²SCAN+rVV10 force constants in VASP, 4 runs (96 to 98 atoms): 994 to 1,428 s each on 16 vCPUs (AMD EPYC).", "r²SCAN+rVV10 elastic constants in VASP, 6 runs (96 to 98 atoms): 945 to 1,803 s each on 16 vCPUs (AMD EPYC, Intel Xeon).", "HSE06 levels in VASP, 4 runs (96 to 98 atoms): 234 to 393 s each on 16 vCPUs (AMD EPYC, Intel Xeon).", "r²SCAN optical spectrum in VASP, 4 runs (96 to 98 atoms): 562 to 1,190 s each on 16 vCPUs (AMD EPYC, Intel Xeon)."]}